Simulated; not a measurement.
{"title": "Selective deposition: binding and first reactions of Hf(NO₃)₄ [tetrakis(nitrato)hafnium] on amorphous MoO₃ with 4.1 OH per nm² (a model of molybdenum's native oxide)", "notation": "A star marks what is bound to the surface. NO₃ is nitrato.", "series": [{"series": "Selective deposition: Hf(NO₃)₄ [tetrakis(nitrato)hafnium] on each surface", "what_changes": "the surface"}, {"series": "Selective deposition: each precursor on amorphous MoO₃ with 4.1 OH per nm² (a model of molybdenum's native oxide)", "what_changes": "the precursor"}], "method": {"slab": "The slab is a free film of fixed area, which a learned potential quenched from the melt, gave three split water molecules on top, and annealed. r²SCAN+rVV10 then relaxed it, and found no lower form in three anneals of 2 ps from 600 K. Its lower part is held, and its back is bare. For this record DFT relaxed all but the 43 held atoms of the slab's 105 (Mo₂₄H₆O₇₅), in a periodic cell of 13.00 by 13.00 Å at 120° (1.46 nm²) that is 35 Å high.", "dft": "Plane-wave PAW DFT, with a cutoff of 540 eV (around which the plane waves fade out), the Γ point alone, Gaussian smearing of 0.01 eV and a dipole correction. Each gas is one molecule in a box, at the same cutoff. Structures were converged on r²SCAN+rVV10's own forces, to 0.03 eV/Å unless a doubt says otherwise, by our optimiser, in which a learned potential only chooses the next point. Each energy is then a single point with a search for lower electronic states, magnetic ones included. The values in HSE06-D3(BJ), optB88-vdW, rev-vdW-DF2 and ωB97M-V are such single points on r²SCAN+rVV10's structures, and not those methods' own minima or saddles.", "search_for_poses": "Poses of the whole molecule were proposed by the learned potential PET-MAD-S 1.6.0 and another learned potential, from 240 starts and by brief heating. DFT relaxed 7 of the lowest. The bound state is the lowest that stayed whole, of those and of the reactions' own starts, and a lower one may exist.", "search_for_reactions": "The sorts of reaction were chosen by rule, from the molecule's groups and the face's sites. Each was searched with the potential PET-MAD (PET-MAD-S 1.6, learned from r²SCAN without spin), with D3(BJ) added, from many docked starts at a few sites of each kind and from the lowest poses, by climbing from half-made bonds and by driving them. A second search with a learned potential proposed further paths. DFT followed the likeliest paths of the likeliest sorts, going by their tops and by how firmly their products are held. A product is its own path's, where one was joined, and a lower one may lie at another site. A saddle has a negative curvature in DFT, and was followed down on both sides unless its outcome says otherwise. No barrier was searched for between the gas, the bound state and a path's own start. A lower path, or another reaction altogether, may exist.", "warnings": "The optimiser's points go through the program's interface for dynamics, which can warn of a trajectory's energy whenever the search jumps to an unrelated structure. A real change of electronic state at a given structure shows against its single point, and is then listed as a doubt.", "states": "All of these are r²SCAN+rVV10's, unless a key names another method. An atom's number is its place in the cell, and a bonded neighbour is any atom within about 1.3 times the sum of the covalent radii, which at a saddle can be a mere contact. Energies count from the surface before the step, with any arriving gas far away. An imaginary wavenumber is from DFT's curvature along a direction that the optimiser's model gave, so its size is a lower limit. A slab's gap and edges are those of the whole thin slab at its k-points, surface states and underside included, so they aren't the material's own. Where a molecule has no bound empty level, its LUMO is a state of its box. The dipole is the whole cell's, and is positive where its positive end is on top. Lists of vibrations hold the other atoms still, and so can give a smaller imaginary one. Positions are those of the molecule and the atoms that hold it, with the vacuum along +z."}, "known_errors": ["This method's transition states missed our check against measurements: r²SCAN+rVV10 put 18 of 19, mostly of small molecules on silicon and metals, lower against the gas than experiments do, and was off by 0.38 eV on average (76% of their mean size, or 3.7 decades in a rate at 250 °C), and rev-vdW-DF2 by 0.30 eV (59%). A second check judged r²SCAN+rVV10's mean errors by pass marks that we fixed beforehand. Its measurements are mostly of small molecules, and its desorptions mostly of weakly bound ones, near 200 K. The 55 free-energy barriers to desorption from metals were 22% off, mostly too high, which passes, but is no better than guessing one value for all (rev-vdW-DF2 was 30% off, mostly too low, and misses). Without Au and Ag r²SCAN+rVV10's error is 32%, which would miss. The 31 on bare oxides and graphite were 18% off, which passes (rev-vdW-DF2 was 29% off, and misses). The 20 prefactors of desorption were 1.5 decades off, mostly too high, which only just passes, but is no better than guessing one value for all. The 16 free-energy barriers to a first reaction on metals were 26% off, mostly too low, which misses (rev-vdW-DF2 was 26% off, mostly too low, and misses). The 14 free-energy barriers to a layer's decomposition on metals were 51% off, mostly too high, which misses, and is no better than guessing one value for all (rev-vdW-DF2 was 50% off, and misses). The worst was four times too high, in a perfect layer that left its fragments no free site, and 3 more layers gave no value. The 10 chances that a precursor reacts at a collision were 4.2 decades off, too high in 8, which misses, and is no better than guessing one value for all (rev-vdW-DF2 was 4.0 decades off, too high in 8, and misses). About half of those references are our estimates from the dose that saturates a face, whereas the calculation is for its best site. The 12 chances that H₂ or CH₄ reacts at a collision with a metal were 1.6 decades off, too high in 12, which passes (rev-vdW-DF2 was 1.0 decades off, too high in 10, and passes). The 43 full layers' densities were 27% off, which misses. On metals the outcome was right for 42 of 43 molecules that react on heating, and 18 of 27 that leave whole, which misses. Another 5 of its slowest cases hadn't ended. No rate was checked for a precursor of Mo, Ru or Hf, on a native oxide, or for any precursor on a layer.", "In r²SCAN+rVV10, 39 bound states moved by 0.02 eV on average (1% of the binding), and by 0.2 eV at most. The tops of 34 fastest reactions moved by 0.11 eV (11% of the barrier): four were lower by 0.1 to 0.5 eV, and three were higher, the worst by 0.8 and 1.2 eV. Once a slower reaction's top fell by 0.5 eV, which made it the fastest. Both searches share their potentials and their rules for sites, so they can miss the same path.", "Outside the rates, energies are electronic ones, extrapolated to no smearing, with no zero-point, thermal or entropy terms and no spin–orbit coupling. They hold for this slab and coverage, and the slab's size wasn't varied for this case.", "The face is one ideal slab, without steps, defects or impurities other than any that its description names, and it carries one such molecule in each cell.", "These are calculated steps on ideal slabs, and no forecast of whether or where a film grows, even where the methods agree. A rule that we built on such steps called 22 of 50 published cases of selective deposition rightly (44%), where always saying “no selectivity” gets 25."], "doubts": ["This is one patch of 1.5 nm² of one glass, whose sites differ from each other and from other patches'. It has a hollow about 5 Å deep. All of its Mo is Mo(VI), where a real native oxide has lower oxides and the metal beneath it, which can take or give electrons.", "Some of these results are doubtful; see the notes after them."], "binding": {"value": {"quantity": "adsorption energy, which is negative where it binds. With its sign turned it's the barrier to desorption, if none lies in the way of adsorption", "eV": {"r²SCAN+rVV10": -1.26, "HSE06-D3(BJ)": -0.88, "optB88-vdW": -1.37, "rev-vdW-DF2": -0.97, "ωB97M-V": -1.11}, "agreement": "The slab's 5 methods with dispersion agree on the sign, and span 0.49 eV, or 39% of r²SCAN+rVV10's value."}, "relaxed_poses_above_the_lowest_in_r²SCAN+rVV10_eV": "0.00, 0.01, 0.04, 0.05, 0.14, 0.41, 0.43. These are the relaxations' own energies, before any search for a lower magnetic state.", "held_by": "1 bond between its Hf and the face's O and 2 hydrogen bonds between its O and the face's H", "shortest_distances_Å": {"its Hf to the face's O": 2.19, "its O to the face's H": 1.93}, "its_most_stretched_bond": "Hf–O, by 5%", "states": {"the surface alone": {"bonded_neighbours_Å": {"Mo45": "O96 1.66, O35 1.83, O12 1.92, O72 1.95, O46 2.02, O2 2.30", "O96": "Mo45 1.66"}, "bader_charges_e": {"Mo45": 2.86, "O96": -0.67}, "gap_eV": {"r²SCAN+rVV10": 2.29, "HSE06-D3(BJ)": 3.31}, "band_edges_from_the_vacuum_eV": {"r²SCAN+rVV10": {"highest_filled": -8.36, "lowest_empty": -6.07}, "HSE06-D3(BJ)": {"highest_filled": -9.15, "lowest_empty": -5.84}}, "dipole_e_Å": 0.27}, "the free molecule": {"bonded_neighbours_Å": {"Hf106": "8 O at 2.18 to 2.18, N112 2.62, N120 2.62, N108 2.62, N116 2.62"}, "bader_charges_e": {"Hf106": 2.7}, "homo_lumo_gap_eV": {"r²SCAN+rVV10": 4.41, "HSE06-D3(BJ)": 5.88}}, "the bound molecule": {"bonded_neighbours_Å": {"Mo45": "O96 1.73, O35 1.81, O12 1.93, O72 1.94, O46 1.95, O2 2.13", "O96": "Mo45 1.73, Hf106 2.19", "Hf106": "9 O at 2.17 to 2.29, N108 2.63, N120 2.66, N116 2.69, N112 2.71"}, "bader_charges_e": {"Mo45": 2.92, "O96": -0.9, "Hf106": 2.71, "sum over the atoms from the gas": -0.05}, "gap_eV": {"r²SCAN+rVV10": 2.17, "HSE06-D3(BJ)": 3.21}, "dipole_e_Å": -0.13}}, "vibrations": {"method": "r²SCAN+rVV10, harmonic, with imaginary wavenumbers written as negative", "moving_atoms": "HHfN4O13", "zero_point_energy_less_the_reactants_eV": 0.05, "wavenumbers_per_cm": [3434, 1682, 1656, 1635, 1583, 1308, 1246, 1236, 1215, 1056, 1038, 1031, 1016, 946, 861, 807, 804, 801, 799, 795, 783, 777, 774, 725, 709, 706, 704, 629, 360, 332, 327, 319, 300, 297, 290, 267, 252, 247, 241, 234, 226, 203, 191, 174, 157, 131, 116, 98, 95, 91, 76, 73, 64, 50, 38, 31, 26]}, "positions_Å": "O2 8.58 4.38 13.57; O12 6.63 2.85 14.63; O35 8.17 4.62 16.11; Mo45 6.90 4.75 14.83; O46 7.20 6.67 14.74; O72 6.09 5.06 13.10; O96 5.50 4.90 15.84; Hf106 4.77 5.26 17.88; O107 3.88 4.33 19.62; N108 2.78 3.98 19.02; O109 1.89 3.41 19.55; O110 2.76 4.35 17.78; O111 6.43 6.78 17.49; N112 6.60 7.05 18.75; O113 7.42 7.85 19.12; O114 5.84 6.40 19.52; O115 6.61 4.15 18.40; N116 6.24 3.00 17.94; O117 6.95 2.05 17.90; O118 5.03 3.01 17.52; O119 3.41 6.86 18.57; N120 3.04 7.21 17.40; O121 2.21 8.03 17.18; O122 3.69 6.58 16.47"}, "notes_on_the_binding": ["HSE06-D3(BJ)'s values are less sure, since the program warned of the surface alone and the bound molecule (dispersion reference change)."], "reactions": [{"sort": "exchange of its NO₃ with the face's O–H", "equation": "O–H* + Hf(NO₃)₄ → O–Hf(NO₃)₃* + HNO₃", "reacting_bonds": {"where_the_path's_search_began": "at an O atom bonded to one Mo, with the proton of a neighbour, an OH bonded to two Mo", "bonds_to_form": ["H101–O111", "Hf106–O10"], "bonds_to_break": ["O100–H101"], "bonds_free_to_break_or_stay": ["Hf106–O111", "Hf106–O114"]}, "outcome": "Two saddles were found on the path. The path gave no sound product, so that was searched for apart, with the potential, and relaxed by DFT.", "doubts": ["Some of these results are doubtful; see the notes after them."], "values": [{"quantity": "barrier, from the bound molecule to the highest saddle", "eV": {"r²SCAN+rVV10": 0.58, "HSE06-D3(BJ)": 0.54, "optB88-vdW": 0.56, "rev-vdW-DF2": 0.44, "ωB97M-V": 0.79}, "agreement": "The slab's 5 methods with dispersion span 0.35 eV, or 60% of r²SCAN+rVV10's value."}, {"quantity": "energy of the highest saddle, from the reactants apart", "eV": {"r²SCAN+rVV10": -0.68, "HSE06-D3(BJ)": -0.34, "optB88-vdW": -0.81, "rev-vdW-DF2": -0.53, "ωB97M-V": -0.32}, "agreement": "The slab's 5 methods with dispersion agree on the sign, and span 0.49 eV, or 72% of r²SCAN+rVV10's value."}, {"quantity": "reaction energy with all the products on the surface, from the reactants apart", "eV": {"r²SCAN+rVV10": -0.7, "HSE06-D3(BJ)": -0.33, "optB88-vdW": -0.85, "rev-vdW-DF2": -0.56, "ωB97M-V": -0.32}, "agreement": "The slab's 5 methods with dispersion agree on the sign, and span 0.53 eV, or 76% of r²SCAN+rVV10's value."}, {"quantity": "reaction energy with the by-product in the gas, from the reactants apart", "eV": {"r²SCAN+rVV10": -0.55, "HSE06-D3(BJ)": -0.61, "optB88-vdW": -0.61, "rev-vdW-DF2": -0.42, "ωB97M-V": -0.52}, "agreement": "The slab's 5 methods with dispersion agree on the sign, and span 0.19 eV, or 35% of r²SCAN+rVV10's value."}], "notes": ["HSE06-D3(BJ)'s values are less sure, since the program warned of the surface before the step, the path's start, saddle 1, saddle 2, the path's end, the surface after the step and the settled product (dispersion reference change)."], "states": [{"state": "the path's start", "is": "a minimum", "energy_eV": -1.16, "lengths_Å": {"H101–O111": 1.88, "Hf106–O10": 2.15, "O100–H101": 0.98, "Hf106–O111": 2.24, "Hf106–O114": 2.27}, "bonded_neighbours_Å": {"O10": "Mo57 1.73, Hf106 2.15", "O100": "H101 0.98, Mo57 2.08, Mo17 2.15", "H101": "O100 0.98", "Hf106": "9 O at 2.15 to 2.27, N116 2.65, N108 2.66, N120 2.68, N112 2.71", "O111": "N112 1.31, Hf106 2.24", "O114": "N112 1.27, Hf106 2.27"}, "bader_charges_e": {"O10": -0.94, "O100": -1.21, "H101": 0.64, "Hf106": 2.71, "O111": -0.67, "O114": -0.57, "sum over the atoms from the gas": -0.08}, "gap_eV": {"r²SCAN+rVV10": 2.09, "HSE06-D3(BJ)": 3.28}, "dipole_e_Å": -0.17}, {"state": "saddle 1", "is": "a saddle", "energy_eV": -0.74, "lengths_Å": {"H101–O111": 1.66, "Hf106–O10": 2.13, "O100–H101": 1.01, "Hf106–O111": 2.13, "Hf106–O114": 3.28}, "angles_deg": {"O100–H101–O111": 162, "Hf106–O111–H101": 124, "O111–Hf106–O10": 72, "O114–Hf106–O10": 113}, "imaginary_wavenumber_per_cm": 47, "bonded_neighbours_Å": {"O10": "Mo57 1.74, Hf106 2.13", "O100": "H101 1.01, Mo57 2.06, Mo17 2.13", "H101": "O100 1.01", "Hf106": "8 O at 2.13 to 2.25, N116 2.63, N120 2.64, N108 2.66", "O111": "N112 1.39, Hf106 2.13", "O114": "N112 1.21"}, "bader_charges_e": {"O10": -0.97, "O100": -1.21, "H101": 0.65, "Hf106": 2.73, "O111": -0.79, "O114": -0.44}, "gap_eV": {"r²SCAN+rVV10": 1.52, "HSE06-D3(BJ)": 2.73}, "dipole_e_Å": -0.19, "other_bonds_since_the_reactants": "Hf106–N112 parted"}, {"state": "intermediate 1", "is": "a minimum", "energy_eV": -0.81, "lengths_Å": {"H101–O111": 1.7, "Hf106–O10": 2.13, "O100–H101": 1.0, "Hf106–O111": 2.11, "Hf106–O114": 3.43}, "other_bonds_since_the_reactants": "Hf106–N112 parted"}, {"state": "saddle 2", "is": "a saddle", "energy_eV": -0.68, "lengths_Å": {"H101–O111": 1.15, "Hf106–O10": 2.07, "O100–H101": 1.28, "Hf106–O111": 2.21, "Hf106–O114": 3.53}, "angles_deg": {"O100–H101–O111": 171, "Hf106–O111–H101": 121, "O111–Hf106–O10": 72, "O114–Hf106–O10": 110}, "imaginary_wavenumber_per_cm": 366, "bonded_neighbours_Å": {"O10": "Mo57 1.77, Hf106 2.07", "O100": "Mo57 1.98, Mo17 2.06", "H101": "O111 1.15", "Hf106": "8 O at 2.07 to 2.21, N116 2.63, N120 2.64, N108 2.64", "O111": "H101 1.15, N112 1.49, Hf106 2.21", "O114": "N112 1.18"}, "bader_charges_e": {"O10": -1.02, "O100": -1.15, "H101": 0.64, "Hf106": 2.72, "O111": -0.85, "O114": -0.36}, "gap_eV": {"r²SCAN+rVV10": 2.34, "HSE06-D3(BJ)": 3.35}, "dipole_e_Å": 0.17, "other_bonds_since_the_reactants": "Hf106–N112 parted"}, {"state": "the path's end", "is": "a minimum", "energy_eV": -0.7, "lengths_Å": {"H101–O111": 1.03, "Hf106–O10": 2.05, "O100–H101": 1.53, "Hf106–O111": 2.25, "Hf106–O114": 3.62}, "bonded_neighbours_Å": {"O10": "Mo57 1.78, Hf106 2.05", "O100": "Mo57 1.94, Mo17 2.04", "H101": "O111 1.03", "Hf106": "8 O at 2.05 to 2.25, N116 2.63, N120 2.64, N108 2.64", "O111": "H101 1.03, N112 1.54, Hf106 2.25", "O114": "N112 1.18"}, "bader_charges_e": {"O10": -1.04, "O100": -1.12, "H101": 0.65, "Hf106": 2.73, "O111": -0.88, "O114": -0.34}, "gap_eV": {"r²SCAN+rVV10": 2.32, "HSE06-D3(BJ)": 3.34}, "dipole_e_Å": 0.38, "other_bonds_since_the_reactants": "Hf106–N112 parted"}, {"state": "the leaving gas", "is": "a molecule of NHO₃", "lengths_Å": {"H101–O111": 0.97}, "bonded_neighbours_Å": {"H101": "O111 0.97", "O111": "H101 0.97, N112 1.42", "O114": "N112 1.19"}, "bader_charges_e": {"H101": 0.6, "O111": -0.68, "O114": -0.4}, "homo_lumo_gap_eV": {"r²SCAN+rVV10": 5.13, "HSE06-D3(BJ)": 6.71}}, {"state": "the settled product", "bonded_neighbours_Å": {"O10": "Mo57 1.67", "O100": "H101 0.96, Mo57 2.06, Mo17 2.14", "H101": "O100 0.96", "Hf106": "8 O at 2.03 to 2.23, N120 2.64, N116 2.65, N112 2.66", "O111": "N112 1.29, Hf106 2.21", "O114": "N112 1.29, Hf106 2.23"}, "bader_charges_e": {"O10": -0.72, "O100": -1.19, "H101": 0.62, "Hf106": 2.73, "O111": -0.61, "O114": -0.59}, "gap_eV": {"r²SCAN+rVV10": 2.14, "HSE06-D3(BJ)": 3.15}, "dipole_e_Å": -0.01}], "vibrations_at_its_top": {"method": "r²SCAN+rVV10, harmonic, with imaginary wavenumbers written as negative", "moving_atoms": "HHfN4O14", "zero_point_energy_less_the_reactants_eV": -0.09, "wavenumbers_per_cm": [1808, 1693, 1675, 1651, 1548, 1371, 1251, 1221, 1211, 1175, 1032, 1019, 1016, 1007, 838, 815, 805, 803, 801, 797, 787, 783, 753, 708, 703, 702, 632, 588, 540, 438, 364, 333, 324, 310, 298, 292, 286, 273, 264, 229, 226, 194, 182, 152, 133, 126, 123, 117, 91, 89, 80, 71, 69, 62, 59, 45, 29, 24, 18, -356]}, "positions_Å": {"saddle 2": "O10 2.62 0.74 17.58; Mo17 4.10 -2.88 16.06; Mo57 2.10 -0.37 16.31; O100 2.81 -1.91 17.33; H101 3.45 -1.36 18.29; Hf106 3.97 1.48 18.98; O107 4.53 3.50 19.56; N108 3.70 4.10 18.76; O109 3.61 5.28 18.66; O110 2.99 3.26 18.10; O111 4.06 -0.73 19.04; N112 4.81 -1.69 19.88; O113 4.39 -2.80 19.80; O114 5.69 -1.20 20.50; O115 4.22 1.17 21.14; N116 2.98 1.41 21.41; O117 2.52 1.40 22.50; O118 2.28 1.67 20.34; O119 6.15 1.27 19.13; N120 6.38 1.68 17.93; O121 7.47 1.86 17.48; O122 5.29 1.89 17.26", "the settled product": "O10 2.38 0.94 17.61; Mo17 4.03 -2.82 15.98; Mo57 2.08 -0.18 16.41; O100 2.66 -1.91 17.35; H101 2.00 -2.43 17.82; Hf106 -3.06 1.55 18.77; O111 -5.03 2.54 19.01; N112 -5.57 1.96 18.00; O113 -6.69 2.17 17.64; O114 -4.77 1.15 17.40; O115 -4.18 -0.02 19.79; N116 -3.19 -0.41 20.54; O117 -3.27 -1.30 21.32; O118 -2.13 0.29 20.34; O119 -2.70 3.08 20.26; N120 -1.41 3.16 20.06; O121 -0.70 3.88 20.68; O122 -1.02 2.40 19.10"}, "notes_on_the_results": {"doubts": ["The relaxation of the surface after the step ran out of steps, with a largest force of 0.17 eV/Å."]}}, {"sort": "scission of its Hf–NO₃ bond", "equation": "Hf(NO₃)₄ → Hf(NO₃)₃* + NO₃*", "outcome": "DFT joined no sound path from the reactants to the product. A proposed top converged to a saddle, which wasn't followed down.", "doubts": ["Some of these results are doubtful; see the notes after them."], "values": [{"quantity": "barrier, from the bound molecule to the highest saddle", "eV": {"r²SCAN+rVV10": 1.46, "HSE06-D3(BJ)": 1.14, "optB88-vdW": 1.47, "rev-vdW-DF2": 1.3, "ωB97M-V": 1.46}, "agreement": "The slab's 5 methods with dispersion span 0.33 eV, or 23% of r²SCAN+rVV10's value."}, {"quantity": "energy of the highest saddle, from the reactants apart", "eV": {"r²SCAN+rVV10": 0.2, "HSE06-D3(BJ)": 0.26, "optB88-vdW": 0.1, "rev-vdW-DF2": 0.33, "ωB97M-V": 0.35}, "agreement": "The slab's 5 methods with dispersion agree on the sign, and span 0.25 eV, or 125% of r²SCAN+rVV10's value."}, {"quantity": "reaction energy with all the products on the surface, from the reactants apart", "eV": {"r²SCAN+rVV10": 0.05, "HSE06-D3(BJ)": 0.49, "optB88-vdW": 0.02, "rev-vdW-DF2": 0.32, "ωB97M-V": 0.24}, "agreement": "The slab's 5 methods with dispersion agree on the sign, and span 0.47 eV, about a value near zero."}], "notes": ["HSE06-D3(BJ)'s values are less sure, since the program warned of the surface before the step, the surface after the step and the saddle (dispersion reference change)."], "states": [{"state": "the saddle", "lengths_Å": {"Hf106–O3": 1.96, "O110–Mo13": 2.0, "Hf106–O107": 3.06, "Hf106–O110": 3.58, "O3–Mo13": 1.85}, "imaginary_wavenumber_per_cm": 59, "bonded_neighbours_Å": {"O3": "Mo13 1.85, Hf106 1.96", "Mo13": "O23 1.68, O8 1.82, O3 1.85, O35 1.99, O110 2.00, O103 2.45", "Hf106": "O3 1.96, O114 2.14, O118 2.16, O122 2.16, O115 2.21, O119 2.22, O111 2.24, N112 2.63, N116 2.64, N120 2.65", "O107": "N108 1.22", "O110": "N108 1.40, Mo13 2.00"}, "bader_charges_e": {"O3": -1.11, "Mo13": 2.86, "Hf106": 2.71, "O107": -0.48, "O110": -0.68}, "gap_eV": {"r²SCAN+rVV10": 2.01, "HSE06-D3(BJ)": 3.2}, "dipole_e_Å": 0.2}, {"state": "the surface after the step", "is": "a minimum", "energy_eV": 0.05, "lengths_Å": {"Hf106–O7": 2.18, "O110–Mo57": 1.98, "Hf106–O107": 4.86, "Hf106–O110": 3.99, "O7–Mo57": 1.81}, "bonded_neighbours_Å": {"O7": "Mo57 1.81, Mo73 2.54, Hf106 2.18", "Mo57": "O10 1.67, O7 1.81, O71 1.87, O110 1.98, O79 2.17, O100 2.37", "Hf106": "9 O at 2.18 to 2.40, N112 2.64, N116 2.67, N120 2.69", "O107": "N108 1.19", "O110": "N108 1.42, Mo57 1.98"}, "bader_charges_e": {"O7": -1.11, "Mo57": 2.77, "Hf106": 2.72, "O107": -0.39, "O110": -0.68, "sum over the atoms from the gas": 0.09}, "gap_eV": {"r²SCAN+rVV10": 1.33, "HSE06-D3(BJ)": 2.46}, "band_edges_from_the_vacuum_eV": {"r²SCAN+rVV10": {"highest_filled": -8.41, "lowest_empty": -7.08}, "HSE06-D3(BJ)": {"highest_filled": -9.37, "lowest_empty": -6.92}}, "dipole_e_Å": -0.69, "other_bonds_since_the_reactants": "O38–Hf106, O52–H99 and O97–Hf106 formed, and O7–Mo73, O20–Mo57, O56–H99 and Hf106–N108 parted"}], "notes_on_the_results": {"doubts": ["Its saddle is DFT's version of a proposed path's top, and wasn't joined to the reactants and the product, so a higher one may lie on the way.", "By the surface after the step, O52–H99 formed, and O56–H99 parted too. The energies include that."]}}], "rates": {"about": "Rates are by transition-state theory, from each named method's energies on r²SCAN+rVV10's structures, with a value for each temperature. The spread is the range of the methods' logarithms. rev-vdW-DF2 and optB88-vdW are close kin, so their agreement shows little. Gases are ideal, with their translation, rigid rotation, symmetry number and spin. Calculated vibrations are r²SCAN+rVV10's harmonic ones, of the whole molecule and of the surface's light atoms that it engages. A small imaginary one counts as real, and any under 50 cm⁻¹ is raised to that. Estimated vibrations come from a rule of ours, which turns a gas's rigid motions into soft vibrations and is fitted to calculated ones, so their prefactors are only typical ones. On 919 calculated states, most of them outside that fit, it misses the free energy's thermal part by 12% on average (about 13-fold in a rate at 280 °C), and by far more with bulky ligands, so it's shifted to match a like calculated state where there is one. Every site is taken to cover 0.2 nm², to match the calculated one, to ignore its neighbours and to trap each molecule that strikes it while it's empty. Desorption follows from that by detailed balance. “At once” marks a constant over kT/h, about 10¹³ s⁻¹, where this theory fails and no spread is given. A reaction's rate is how fast an unreacted site is converted for good, if that were its only reaction. A product can fall back until its by-product leaves, or until a further step uses it up, which is assumed to take a second. Only the time that a site spends unreacted is counted, so a rate can exceed that step's. The rate includes the wait for a molecule, so it can't exceed the collisions, and methods that all reach that limit may still differ on the barrier. Tunnelling, other conformers and a weakly bound molecule's free gliding are left out, so the spread isn't the whole error. These are single steps on an ideal face, and not rates of growth.", "celsius": [150, 250, 350, 450], "gas_pressure_Pa": 10, "log10_collisions_with_a_site_per_second": [4.1, 4.0, 4.0, 4.0], "the_whole_molecule": {"vibrations": "calculated", "entropy_of_adsorption_J_per_mol_K_at_250_C_and_1_bar": -227, "desorption": {"log10_prefactor_per_second_at_250_C": 19.7, "arrhenius_activation_energy_eV_at_250_C": {"r²SCAN+rVV10": 1.15, "rev-vdW-DF2": 0.86, "optB88-vdW": 1.26, "HSE06-D3(BJ)": 0.77, "ωB97M-V": 1.0}, "log10_rate_constant_per_second": {"r²SCAN+rVV10": [5.9, 8.6, 10.4, 11.6], "rev-vdW-DF2": [9.4, 11.4, 12.7, "at once"], "optB88-vdW": [4.7, 7.5, 9.5, 10.9], "HSE06-D3(BJ)": [10.5, 12.3, "at once", "at once"], "ωB97M-V": [7.7, 10.0, 11.6, 12.6], "spread": [5.8, 4.8, null, null]}}, "log10_share_of_sites_taken_if_it_did_not_react": {"r²SCAN+rVV10": [-1.9, -4.5, -6.3, -7.6], "rev-vdW-DF2": [-5.3, -7.3, -8.7, -9.6], "optB88-vdW": [-0.7, -3.5, -5.5, -6.9], "HSE06-D3(BJ)": [-6.4, -8.2, -9.5, -10.3], "ωB97M-V": [-3.6, -6.0, -7.5, -8.7], "spread": [5.7, 4.7, 4.0, 3.4]}}, "reactions": [{"equation": "O–H* + Hf(NO₃)₄ → O–Hf(NO₃)₃* + HNO₃", "vibrations": "calculated", "over_its_transition_state_from_the_bound_molecule": {"log10_prefactor_per_second_at_250_C": 14.1, "arrhenius_activation_energy_eV_at_250_C": {"r²SCAN+rVV10": 0.47, "rev-vdW-DF2": 0.33, "optB88-vdW": 0.45, "HSE06-D3(BJ)": 0.43, "ωB97M-V": 0.68}, "log10_rate_constant_per_second": {"r²SCAN+rVV10": [8.5, 9.6, 10.3, 10.8], "rev-vdW-DF2": [10.2, 10.9, 11.5, 11.8], "optB88-vdW": [8.8, 9.8, 10.5, 11.0], "HSE06-D3(BJ)": [9.0, 10.0, 10.7, 11.2], "ωB97M-V": [6.0, 7.6, 8.6, 9.4], "spread": [4.2, 3.3, 2.9, 2.4]}}, "log10_reverse_rate_constant_per_second": {"r²SCAN+rVV10": ["at once", "at once", 13.1, 13.0], "rev-vdW-DF2": ["at once", "at once", 13.0, 12.9], "optB88-vdW": [12.9, 12.9, 12.8, 12.8], "HSE06-D3(BJ)": ["at once", "at once", "at once", "at once"], "ωB97M-V": ["at once", "at once", "at once", "at once"]}, "desorption_of_its_by_product": "at once", "log10_chance_that_a_colliding_molecule_reacts_before_it_leaves": {"r²SCAN+rVV10": [0.0, -0.1, -0.3, -0.8], "rev-vdW-DF2": [-0.1, -0.6, -1.2, -1.8], "optB88-vdW": [0.0, 0.0, 0.0, -0.2], "HSE06-D3(BJ)": [-2.2, -2.7, -3.0, -3.2], "ωB97M-V": [-2.3, -2.8, -3.1, -3.2], "spread": [2.3, 2.8, 3.1, 3.0]}, "log10_rate_per_site_per_second_if_it_were_the_only_reaction": {"r²SCAN+rVV10": [4.1, 4.0, 3.7, 3.1], "rev-vdW-DF2": [4.0, 3.5, 2.8, 2.2], "optB88-vdW": [4.1, 4.0, 4.0, 3.7], "HSE06-D3(BJ)": [1.9, 1.4, 1.0, 0.8], "ωB97M-V": [1.8, 1.3, 0.9, 0.7], "spread": [2.3, 2.7, 3.1, 3.0]}}, {"equation": "Hf(NO₃)₄ → Hf(NO₃)₃* + NO₃*", "note": "By r²SCAN+rVV10 at 150 °C its product mostly falls back, so its rate rests on the assumed further step, and would be higher if that is quicker.", "vibrations": "calculated and estimated", "over_its_transition_state_from_the_bound_molecule": {"log10_prefactor_per_second_at_250_C": 14.1, "log10_rate_constant_per_second": {"r²SCAN+rVV10": [-2.7, 0.5, 2.7, 4.3], "rev-vdW-DF2": [-0.7, 2.2, 4.1, 5.5], "optB88-vdW": [-2.7, 0.5, 2.7, 4.3], "HSE06-D3(BJ)": [1.2, 3.7, 5.4, 6.6], "ωB97M-V": [-2.6, 0.6, 2.8, 4.4], "spread": [3.9, 3.2, 2.7, 2.3]}}, "log10_rate_per_site_per_second_if_it_were_the_only_reaction": {"r²SCAN+rVV10": [-15.3, -15.2, -15.1, -15.1], "rev-vdW-DF2": [-18.4, -17.8, -17.3, -16.9], "optB88-vdW": [-15.0, -14.9, -14.9, -14.8], "HSE06-D3(BJ)": [-20.5, -19.4, -18.7, -18.1], "ωB97M-V": [-17.5, -17.0, -16.6, -16.4], "spread": [5.5, 4.5, 3.8, 3.3]}}]}, "notes_on_the_results": {"doubts": ["D3's coefficients for Mo switch near these structures, by a step of about 0.17 eV for each such atom, so HSE06-D3(BJ)'s values are less sure."]}, "run_times": ["placing of the adsorbate's starts, by geometry alone: 4 s on 4 vCPUs (Intel Xeon).", "relaxations with a learned potential, and not DFT, 2 runs (122 atoms): 2 to 51 s each on one shared H100.", "anneals by molecular dynamics, and relaxations with a learned potential, and not DFT, 2 runs (122 atoms): 32 to 66 s each on one shared H100.", "search for poses with the learned potential PET-MAD-S 1.6.0 and D3 (122 atoms): 1,536 s on 16 vCPUs (AMD EPYC).", "r²SCAN+rVV10 relaxation, with the learned potential PET-MAD choosing the steps, 16 runs (105 to 122 atoms): 106 to 1,927 s each on 16 vCPUs (AMD EPYC, Intel Xeon).", "r²SCAN+rVV10 single point, with a search for lower electronic states, 16 runs (105 to 122 atoms): 164 to 1,383 s each on 16 vCPUs (AMD EPYC, Intel Xeon).", "r²SCAN+rVV10 relaxation of a molecule in the DFT code, with the learned potential PET-MAD choosing the steps (17 atoms): 43 s on 16 vCPUs (AMD EPYC).", "r²SCAN+rVV10 single point of a molecule in the DFT code, with a search for lower electronic states (17 atoms): 58 s on 16 vCPUs (AMD EPYC).", "search for the step's paths with the learned potential PET-MAD and D3(BJ), 2 runs (122 atoms): 5,383 to 14,713 s each on 32 vCPUs (AMD EPYC).", "first guesses at the step's saddles with the learned potential PET-MAD and D3(BJ), 2 runs (122 atoms): 397 to 605 s each on 16 vCPUs (AMD EPYC).", "searches for saddles and their ends with a learned potential, and not DFT, 6 runs (122 atoms): 26 to 723 s each on one shared H100.", "turning groups about their bonds, with no energies, 2 runs: 3 to 4 s each on 4 vCPUs (AMD EPYC).", "checks of the proposed structures with the learned potential PET-MAD and D3(BJ), 2 runs (122 atoms): 794 to 2,624 s each on 8 vCPUs (Intel Xeon).", "r²SCAN+rVV10 search for saddles and their ends in the DFT code, with the learned potential PET-MAD choosing the steps, 2 runs (122 atoms): 2,613 to 7,714 s each on 32 vCPUs (AMD EPYC, Intel Xeon).", "r²SCAN+rVV10 search for saddles and their ends in the DFT code, with the learned potential PET-MAD choosing the steps, 2 runs (122 atoms): 1,814 to 4,831 s each on 16 vCPUs (AMD EPYC, Intel Xeon).", "r²SCAN+rVV10 relaxation of a molecule in the DFT code, with the learned potential PET-MAD choosing the steps (5 atoms): 27 s on 8 vCPUs (AMD EPYC).", "r²SCAN+rVV10 single point of a molecule in the DFT code, with a search for lower electronic states (5 atoms): 14 s on 8 vCPUs (AMD EPYC).", "search for the lowest product with the learned potential PET-MAD and D3(BJ), 2 runs (122 atoms): 871 to 1,076 s each on 16 vCPUs (AMD EPYC).", "rev-vdW-DF2 single point, with a search for lower electronic states, 5 runs (105 to 122 atoms): 70 to 185 s each on 16 vCPUs (AMD EPYC, Intel Xeon).", "optB88-vdW single point, with a search for lower electronic states, 5 runs (105 to 122 atoms): 78 to 377 s each on 16 vCPUs (AMD EPYC, Intel Xeon).", "HSE06-D3(BJ) single point, with a search for lower electronic states, 4 runs (117 to 122 atoms): 645 to 857 s each on 16 vCPUs (AMD EPYC, Intel Xeon).", "a run of the DFT code that needed more memory, 4 runs (105 to 122 atoms): 702 to 1,022 s each on 16 vCPUs (AMD EPYC, Intel Xeon).", "ωB97M-V single point, with a search for lower electronic states, 3 runs (105 to 122 atoms): 1,204 to 3,502 s each on 32 vCPUs (AMD EPYC, Intel Xeon).", "rev-vdW-DF2 single point of a molecule in the DFT code, with a search for lower electronic states (17 atoms): 25 s on 16 vCPUs (AMD EPYC).", "optB88-vdW single point of a molecule in the DFT code, with a search for lower electronic states (17 atoms): 22 s on 16 vCPUs (AMD EPYC).", "HSE06-D3(BJ) single point of a molecule in the DFT code, with a search for lower electronic states (17 atoms): 12 s on one H100.", "ωB97M-V single point of a molecule in the DFT code, with a search for lower electronic states (17 atoms): 20 s on one H100.", "rev-vdW-DF2 single point of a molecule in the DFT code, with a search for lower electronic states (5 atoms): 20 s on 8 vCPUs (Intel Xeon).", "optB88-vdW single point of a molecule in the DFT code, with a search for lower electronic states (5 atoms): 23 s on 8 vCPUs (Intel Xeon).", "HSE06-D3(BJ) single point of a molecule in the DFT code, with a search for lower electronic states (5 atoms): 29 s on 8 vCPUs (Intel Xeon).", "ωB97M-V single point of a molecule in the DFT code, with a search for lower electronic states (5 atoms): 85 s on 8 vCPUs (Intel Xeon).", "HSE06-D3(BJ) single point, with a search for lower electronic states (105 atoms): 27 s on one H200.", "rev-vdW-DF2 single points on 5 structures in the DFT code, with a search for lower electronic states (122 atoms): 296 s on 16 vCPUs (AMD EPYC).", "optB88-vdW single points on 5 structures in the DFT code, with a search for lower electronic states (122 atoms): 573 s on 16 vCPUs (AMD EPYC).", "HSE06-D3(BJ) single points on 5 structures in the DFT code, with a search for lower electronic states (122 atoms): 2,514 s on 16 vCPUs (AMD EPYC).", "ωB97M-V single points on 5 structures in the DFT code, with a search for lower electronic states (122 atoms): 8,881 s on 32 vCPUs (Intel Xeon).", "r²SCAN+rVV10 search near a path's top in the DFT code, with the learned potential PET-MAD choosing the steps, 2 runs (122 atoms): 174 to 1,027 s each on 16 vCPUs (AMD EPYC, Intel Xeon).", "ωB97M-V single point, with a search for lower electronic states, 2 runs (122 atoms): 2,051 to 2,919 s each on 16 vCPUs (AMD EPYC).", "r²SCAN+rVV10 force constants by finite differences in the DFT code, 15 runs (17 to 122 atoms): 265 to 2,189 s each on 16 vCPUs (AMD EPYC, Intel Xeon).", "r²SCAN+rVV10 force constants by finite differences in the DFT code (5 atoms): 301 s on 8 vCPUs (Intel Xeon)."]}